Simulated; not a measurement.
{"formula": "Y10Ge3Te3", "space_group": "P-62m", "property": "relaxed structure and formation energy", "method": {"name": "r²SCAN", "program": "dft", "known_error": "On alloys and other crystals with few anions or none in our tests, it missed measured formation enthalpies by 0.05 eV per atom and volumes by 1.5% on average. Its competing phases and elements may have used any of our builds. Put on one zero, their energies agreed within 0.13 meV per atom in nine of ten, but about one magnetic run in fifty ended in another state."}, "notes": ["A learned potential took the relaxation's first steps, and DFT finished it. No distortion of lower symmetry was looked for, except any that an order of spins or orbitals brings, so the crystal may be unstable against one.", "The values with spin–orbit coupling rest on a further run, with no atom moved and the spins started along c. All the others leave it out.", "The hull is built from a list of measured and predicted phases of these elements, in the same method. Most of those were relaxed by a learned potential and then loosely by DFT, which in a few left the potential's cell as it was.", "In our tests the cohesive energies of 22 transition metals missed by 0.4 eV per atom on average, and a compound carries its elements' errors in proportion.", "The states at the Fermi level are averaged over about 0.1 eV.", "A label such as Y1 counts that element's sites, in the structure's order.", "The formation energy is relative to hcp Y (ferromagnetic in r²SCAN, unlike the real metal; the moments lower that metal by about 40 meV per Y atom), diamond Ge and trigonal Te.", "Our list of phases has no other structure of this formula, so none was compared."], "caution": "Some of these results are doubtful; see the notes after them.", "values": {"formation_energy_eV_per_atom": -1.003, "energy_above_hull_meV_per_atom": 78, "cohesive_energy_eV_per_atom": 4.73, "band_gap_eV": 0.0, "states_at_fermi_level_per_eV_per_atom": 0.54, "unenhanced_sommerfeld_coefficient_mJ_per_K2_per_mol_of_atoms": 1.27, "density_g_per_cm3": 5.92, "volume_Å3_per_atom": 26.11, "magnetic_order": "ferromagnetic", "kind_of_order_is_decided_in_this_method": true, "net_moment_μB_per_formula_unit": 3.06, "formation_energy_with_spin_orbit_eV_per_atom": -0.999, "band_gap_with_spin_orbit_eV": 0.0, "states_at_fermi_level_with_spin_orbit_per_eV_per_atom": 0.54, "dimensions_of_bonding": 3, "is_polar": false, "nearest_neighbours_Å": {"Y–Ge": 2.97, "Y–Te": 3.0, "Y–Y": 3.03}, "neighbours": {"Y1": "3 Ge (2 at 2.97 and 1 at 3.22 Å), 2 Te at 3.36 Å and 10 Y (4 at 3.69, 2 at 3.78 and 4 at 3.81 Å)", "Y2": "3 Te (2 at 3.00 and 1 at 3.17 Å), 2 Ge at 3.35 Å and 10 Y (4 at 3.73, 2 at 3.79 and 4 at 3.81 Å)", "Y3": "8 Y (2 at 3.03 to 3.22 and 6 at 3.69 to 3.73 Å), 3 Ge at 3.12 Å and 3 Te at 3.16 Å", "Ge": "9 Y at 2.97 to 3.35 Å", "Te": "9 Y at 3.00 to 3.36 Å"}, "lowest_mixture_of_other_formulas": [{"formula": "Y3GeTe2", "space_group": "C2/m", "share_of_atoms": 0.562, "formation_energy_eV_per_atom": -1.51, "structure_is_by_analogy": true}, {"formula": "Y5Ge3", "space_group": "P6_3/mcm", "share_of_atoms": 0.25, "formation_energy_eV_per_atom": -0.927, "structure_is_from": "the Materials Project"}, {"formula": "Y", "share_of_atoms": 0.188}], "energy_above_that_mixture_meV_per_atom": 78}, "structure": {"cell": {"a": 8.786, "c": 6.249}, "sites": [["Y", "3f", 0.2482, 0, 0], ["Y", "3g", 0.7508, 0, 0.5], ["Y", "4h", "1/3", "2/3", 0.2425], ["Ge", "3f", 0.6146, 0, 0], ["Te", "3g", 0.3896, 0, 0.5]], "relaxed_in": "r²SCAN", "before_relaxation": {"source": "a guess, made by putting other elements into a known structure and scaling its cell", "space_group": "P-62m", "cell": {"a": 8.824, "c": 6.195}, "sites": [["Y", "3f", 0.2452, 0, 0], ["Y", "3g", 0.7526, 0, 0.5], ["Y", "4h", "1/3", "2/3", 0.2487], ["Ge", "3f", 0.6099, 0, 0], ["Te", "3g", 0.3866, 0, 0.5]]}}, "notes_on_the_results": {"notes": ["Through its 2 Te, Y1 shares corners with 16 Y (Y–Te–Y 69 to 137°). Through its 3 Te, Y2 shares edges with 4 Y, and corners with 16 Y (Y–Te–Y 73 to 141°). Through its 3 Te, Y3 shares a face with 1 Y, edges with 3 Y, and corners with 15 Y (Y–Te–Y 69 to 144°). That count leaves out Ge.", "DFT often gives a metal weak moments that the real one lacks, so this one's may not be real."]}, "run_times": {"relaxation_and_ground_state": ["The learned potential PET-MAD, first guess at the structure, which DFT may not use (16 atoms): 15 s on 4 vCPUs (AMD EPYC).", "r²SCAN single point, 3 runs (16 atoms): from 34 s (96 k-points, light settings) to 77 s (36 k-points, spin-polarised) on 4 vCPUs (Intel Xeon), summing to 3.1 min.", "r²SCAN single point, 18 runs (spin-polarised): from 9 s (16 atoms, 96 k-points, light settings) to 2.2 min (32 atoms, 48 k-points, light settings) on 16 vCPUs, summing to 20 min.", "r²SCAN relaxation, 2 runs (16 atoms, 150 k-points, spin-polarised): 61 s (5 steps) and 67 s (4 steps) on 16 vCPUs (Intel Xeon).", "r²SCAN single point with band energies (16 atoms, 288 k-points, bands at 78 k-points, spin-polarised): 79 s on 16 vCPUs (AMD EPYC).", "r²SCAN single point with density of states (16 atoms, 80 k-points, 640-point k-mesh for the density of states, spin-polarised): 83 s on 16 vCPUs (Intel Xeon).", "r²SCAN+SOC single point with density of states (16 atoms, 80 k-points, 640-point k-mesh for the density of states): 3.8 min on 16 vCPUs (Intel Xeon).", "Together these used 7.9 vCPU-hours."]}}